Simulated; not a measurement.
{"formula": "La2MgTiO6", "space_group": "P2_1/c", "property": "the gap in a hybrid made for molecules, with unscreened exchange at long range", "method": {"name": "a long-range corrected hybrid, starting from the crystal as relaxed in r²SCAN", "program": "dft", "settings": {"hybrid": "LC-wPBE"}, "run_in": "LC-ωPBE", "as_run": ["The DFT code calculated the crystal as relaxed in r²SCAN, with no atom moved, in LC-ωPBE, which has no exact exchange at short range and 100% at long range, on PBE."], "in_general": "CAM-B3LYP (Yanai et al., 2004) and LC-ωPBE (Vydrov and Scuseria, 2006) lack a crystal's screening. Spin–orbit coupling and zero-point motion are left out. Allowing for those, in our tests CAM-B3LYP's gaps were 1 to 3 eV too wide in semiconductors and main-group oxides, and LC-ωPBE's 4 to 5, reaching 5 and 7 with partly filled d shells. CAM-B3LYP was within about 1 eV in alkali halides and alkaline-earth fluorides. The DFT code gives the levels and the moments. Our own scripts find the band edges, taking levels between the k-mesh's points from a like hybrid of shorter range."}, "notes": ["The DFT code calculated the crystal as relaxed in r²SCAN, with no atom moved, in LC-ωPBE, which has no exact exchange at short range and 100% at long range, on PBE."], "values": {"band_gap_by_LC-ωPBE_in_eV": 10.37}, "structure": {"cell": {"a": 5.558, "b": 5.588, "c": 9.624, "beta": 125.19}, "sites": [["La", "4e", 0.2562, 0.0323, 0.7495], ["Mg", "2a", 0, 0, 0], ["Ti", "2d", 0.5, 0, 0.5], ["O", "4e", 0.1795, 0.0172, 0.257], ["O", "4e", 0.2632, 0.7084, 0.0403], ["O", "4e", 0.3342, 0.221, 0.042]], "relaxed_in": "r²SCAN", "starting_structure": "a measured one from the Crystallography Open Database"}, "notes_on_the_results": {"notes": ["Band gap (LC-ωPBE): 10.37 eV, direct, at Γ. r²SCAN's own gap is 3.68 eV, and direct."]}, "run_times": {"this_calculation": ["LC-ωPBE single point (20 atoms, 24 k-points): 86 s on 16 vCPUs (AMD EPYC).", "The DFT code, double-range-separated hybrid single point with band energies (20 atoms, 24 k-points, bands at 6 k-points): 1.7 min on 16 vCPUs (AMD EPYC).", "Together these used 50 vCPU-minutes."]}}